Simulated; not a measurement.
{"formula": "Ba2Au3In4Ge", "space_group": "P-4m2", "property": "Mössbauer parameters", "of": {"nucleus": "197Au"}, "method": {"name": "r²SCAN", "program": "dft", "known_error": "Those of linear gold(I) were 11 to 38% too small, and those of square-planar gold(III) up to 1.9 mm/s off, most of all where the measured one is near zero."}, "notes": ["Spin–orbit coupling is left out, which can move the gradients at and beside Au and In. In our tests it moved some heavy elements' by next to nothing, and Bi's in Bi₂Se₃ by over half.", "The line was fitted to shifts from −1.47 to +2.45 mm/s, so one outside that range may be further off."], "caution": "Some of these results are doubtful; see the notes after them.", "structure": {"cell": {"a": 4.848, "c": 11.23}, "sites": [["Ba", "2g", 0, 0.5, 0.2435], ["Au", "1a", 0, 0, 0], ["Au", "2g", 0, 0.5, 0.6283], ["In", "1c", 0.5, 0.5, 0.5], ["In", "1d", 0, 0, 0.5], ["In", "2g", 0, 0.5, 0.8726], ["Ge", "1b", 0.5, 0.5, 0]], "relaxed_in": "r²SCAN", "starting_structure": "a calculated one from the Alexandria database"}, "values": {"sites": {"Au1": {"isomer_shift_mm_per_s": null, "quadrupole_splitting_mm_per_s": -0.5, "Vzz_1e21_V_per_m2": -4.67, "asymmetry": 0, "Vzz_axis": "along c"}, "Au2": {"isomer_shift_mm_per_s": null, "quadrupole_splitting_mm_per_s": -0.35, "Vzz_1e21_V_per_m2": -3.33, "asymmetry": 0.08, "Vzz_axis": "along c (towards a neighbouring In)"}}}, "ground_state": {"method": "r²SCAN", "program": "dft", "energy_above_hull_meV_per_atom": 29, "magnetic_order": "none"}, "notes_on_the_results": {"notes": ["The parameters are for atoms at rest. Velocities are for the γ ray of 77.3 keV. The splitting has the sign of eQVzz, for the ground level's tabulated quadrupole moment Q of +547 mb (Stone, IAEA, INDC(NDS)-0833, 2021). A site's number counts its element's sites in the structure's order.", "At Au1 the isomer shift comes out as +4.10 mm/s.", "At Au1, a coarser mesh of k-points changes the quadrupole splitting by 0.04 mm/s.", "At Au2 the isomer shift comes out as +4.05 mm/s.", "At Au2, a coarser mesh of k-points changes the quadrupole splitting by 0.03 mm/s.", "By Löwdin's projections in the DFT code, Au1's d orbitals hold 9.67 electrons, and dxy + dx²−y² − (dxz + dyz)/2 − dz² is 0.00, with z along the axis of Vzz; Au2's d orbitals hold 9.63 electrons, and dxy + dx²−y² − (dxz + dyz)/2 − dz² is −0.01, with z along the axis of Vzz. These counts move charge from anions to cations, so they compare only between sites with like neighbours, and to about 0.03 electron. A positive imbalance makes Vzz more positive, but uneven p orbitals, which aren't counted, often outweigh it.", "The isomer shift is against a source in Pt, from the density at the nucleus by a straight line that is fitted to the measured shifts of 12 sites. It misses those by nearly a fifth of their range, so the shift isn't given as a value."]}, "run_times": {"this_property": ["r²SCAN single point with electric field gradients (10 atoms, 1,440 k-points): 66 s on 4 vCPUs (Intel Xeon).", "r²SCAN single point with electric field gradients on a coarser k-mesh as a check (10 atoms, 726 k-points): 29 s on 4 vCPUs (AMD EPYC).", "r²SCAN single point (10 atoms, 384 k-points): 43 s on 4 vCPUs (AMD EPYC).", "Together these used 9.2 vCPU-minutes."]}}